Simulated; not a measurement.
{"material": "amorphous Si₈₄Ca₁₆ oxynitride with 18% N", "nominal_atomic_percent": {"Ca": 5.95, "N": 11.3, "O": 51.49, "Si": 31.25}, "how_its_cells_were_made": "The learned potential PET-MAD-S 1.6 cooled 6 melts of about 101 atoms (starting temperature 3800 to 4400 K) at 83 to 96 K/ps, with its pressure corrected to DFT's, to 45% of their starting temperature, and then to 300 K in a few ps. VASP, in r²SCAN+rVV10 without spin, then relaxed each glass's atoms and volume at 0 K. Springs kept the hot anions from pairing. So fast a quench leaves more disorder than a real glass has, and the composition may really crystallise or unmix.", "cell": "Number 3 of 6. One cell's values scatter about the glass's.", "atoms_in_the_cell": {"Ca": 6, "N": 12, "O": 52, "Si": 32}, "structure": {"method": "A learned potential's quench, last relaxed in r²SCAN+rVV10 by our DFT code.", "cubic_cell_side_angstrom": 11.018, "positions_angstrom": {"Ca": [[8.95, 9.88, 3.47], [10.66, 3.75, 4.88], [0.92, 8.97, 5.81], [4.99, 5.15, 10.82], [3.18, 3.29, 3.92], [1.43, 10.25, 0.76]], "N": [[8.03, 1.43, 0.16], [1.06, 2.22, 3.34], [0.71, 4.37, 1.36], [3.62, 0.29, 0.16], [0.38, 5.94, 10.07], [6.84, 6.97, 0.85], [3.69, 5.82, 5.78], [10.99, 5.81, 3.61], [9.75, 3.65, 10.17], [6.37, 5.56, 5.51], [9.82, 7.93, 5.14], [2.81, 8.28, 4.43]], "O": [[3.63, 10.16, 2.54], [0.55, 2.08, 8.89], [6.7, 7.87, 9.4], [1.41, 10.63, 9.43], [9.27, 5.58, 0.97], [6.48, 0.85, 6.24], [1.54, 1.84, 0.67], [5.09, 9.01, 0.08], [7.8, 3.43, 4.66], [10.61, 4.41, 7.86], [10.37, 6.97, 7.64], [1.69, 4.09, 5.47], [2.61, 5.64, 3.23], [1.24, 6.98, 1.38], [5.99, 0.24, 1.52], [10.06, 2.36, 1.58], [1.97, 10.82, 4.51], [7.61, 9.63, 0.25], [3.13, 3.78, 7.56], [3.8, 1.81, 2.06], [6.79, 9.72, 7.58], [9.17, 7.67, 2.48], [5.26, 2.45, 8.12], [5.43, 5.1, 8.04], [1.67, 5.88, 7.6], [5.79, 1.75, 3.88], [5.96, 0.13, 9.88], [3.84, 3.2, 10.78], [7.47, 3.77, 7.22], [7.57, 5.88, 3.14], [1.78, 8.58, 7.66], [10.21, 2.35, 6.69], [4.51, 10.6, 4.9], [6.93, 3.61, 9.77], [4.94, 6.79, 3.57], [3.17, 6.18, 10.67], [8.35, 0.79, 2.88], [8.81, 2.05, 8.65], [0.52, 0.14, 7.09], [7.51, 3.09, 2.1], [2.86, 1.19, 7.95], [5.56, 4.22, 3.35], [9.07, 5.42, 5.85], [7.38, 9.74, 4.95], [3.78, 9.66, 8.96], [0.24, 10.59, 2.55], [7.91, 7.37, 7.13], [8.92, 10.95, 6.77], [10.5, 0.46, 4.8], [1.79, 8.39, 10.36], [4.14, 2.04, 5.81], [5.33, 7.54, 7.16]], "Si": [[6.96, 0.12, 0.17], [10.22, 2.94, 8.47], [2.21, 9.2, 8.99], [3.18, 1.98, 0.46], [6.68, 8.16, 7.83], [9.98, 7.04, 3.77], [10.2, 0.78, 6.37], [4.4, 0.3, 1.72], [1.73, 6.78, 10.83], [5.16, 6.02, 6.65], [4.6, 10.29, 10.18], [6.71, 3.02, 3.48], [6.59, 8.33, 10.96], [7.41, 10.51, 6.3], [0.25, 5.81, 8.36], [8.33, 2.7, 10.06], [1.33, 0.82, 8.34], [7.68, 4.56, 5.84], [3.27, 9.85, 4.13], [10.49, 4.86, 0.11], [9.29, 6.99, 6.44], [8.55, 1.84, 1.75], [3.82, 2.36, 7.4], [5.27, 0.97, 5.21], [6.11, 5.73, 3.83], [6.27, 3.69, 8.28], [3.43, 6.75, 4.26], [1.14, 5.7, 2.41], [0.73, 0.59, 3.7], [8.16, 6.52, 1.7], [2.45, 4.9, 6.59], [0.6, 2.7, 1.77]]}}, "density": {"method": "The volume that VASP's r²SCAN+rVV10 gave after the learned potential's quench.", "known_error": "It was 4% from the measured density (root mean square) in 45 oxide glasses and dense films.", "g_per_cm3": 2.66}, "thermal_conductivity": {"method": "Calculated by the harmonic theory of Allen and Feldman, in r²SCAN+rVV10 without spin, by our plane-wave PAW DFT code. That relaxed the cell's atoms again at its volume, to 0.003 eV/Å, and found its force constants by perturbation theory, at 500 eV and Γ. They were interpolated to 4×4×4 wavevectors, with the long-ranged forces of the Born charges. A mode's diffusivity sums its couplings to the others by the heat flux, and we gave that sum's delta function a Gaussian's standard deviation of 1.5 meV, which is four spacings of the lower half of the modes. The modes have Bose–Einstein statistics, and the structure is frozen at every temperature. Anharmonicity, the long free paths of sound waves, any electrons' heat and a film's interfaces are left out.", "known_error": "It usually reads low, and it failed its check on films. For about 55 bulk oxide glasses at room temperature, it gave a median 0.8 of the measured value, and 0.65 to 1.1 for eight in ten. About a quarter of those were measured as diffusivities, which we multiplied by our own heat capacities. For 19 oxide and nitride films the median was 0.8 too, but that range was 0.5 to 1.6, and it predicted the changes between one laboratory's films no better than assuming none. In–Zn and In–Ga–Zn oxides read 0.45 to 0.75, and no oxide of Hf or Zr could be checked. Other temperatures are nearly unchecked, and the cold values can be much lower still, as Si₃N₄'s was at 100 K.", "at_300_k_w_per_m_k": 0.983, "along_x_y_and_z_at_300_k_w_per_m_k": [1.06, 0.941, 0.951], "by_temperature_w_per_m_k": {"100 K": 0.452, "150 K": 0.655, "200 K": 0.799, "250 K": 0.904, "300 K": 0.983, "400 K": 1.09, "500 K": 1.16, "600 K": 1.2}}, "dielectric_response": {"method": "Perturbation theory in r²SCAN+rVV10 by our DFT code, on a shifted 2×2×2 mesh, with the ions' part from the harmonic modes at Γ. One soft mode can dominate that part in a cell.", "known_error": "These weren't themselves checked against measurements. In 356 oxide cells both constants were a median 2% above those of a method in VASP, whose static constant erred by about 25% against measured oxides. That one was 1.6 to 1.8 times too high for five of nine films with much La or Zr, and only 0.4 to 0.6 of the four highest measured constants, those of Nb₂O₅, SrTa₂O₆, LaLuO₃ and a bismuth borate.", "electronic_dielectric_constant": 2.68, "static_dielectric_constant": 6.39, "mean_born_charges_e": {"Ca": 2.39, "N": -2.09, "O": -1.75, "Si": 3.19}}, "run_times": ["r²SCAN+rVV10 relaxation, perturbation theory with a field and Allen–Feldman sums in our DFT code (102 atoms): 438 s on 16 vCPUs (AMD EPYC)."]}